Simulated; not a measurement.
{"formula": "K2BaPu3O12", "space_group": "P-1", "property": "band gap", "method": {"name": "HSE06, without phonons or spin–orbit coupling", "program": "dft", "known_error": "We have no test on such magnets, and in our tests on four magnetic dioxides of actinides HSE06 missed the measured gap by 0.3 eV on average."}, "notes": ["The least direct gap is taken within one spin.", "Spin–orbit coupling, which is left out, splits a partly filled f shell, and may change this gap markedly.", "Coordinates of k are in the reciprocal axes of the conventional cell.", "The remaining notes are on the crystal's structure and ground state.", "The crystal's structure is within 0.1 Å of space group C2/m.", "A partly filled 5f shell has several states in r²SCAN, and a calculation can end in one that is up to 0.1 eV per atom above the lowest, with another gap and another ranking of the magnetic orders. An order of the 5f electrons can distort a crystal far more here than it really does: in our tests it strained a cubic one by 3.5%.", "r²SCAN puts the filled 5f levels of plutonium too high and the empty ones too low, so the real gap may be much wider than r²SCAN's, as it was by 1.5 to 2 eV in our tests of three dioxides.", "r²SCAN can choose the wrong magnetic order, or give one to a crystal that really has none."], "caution": "The crystal's structure or ground state is in some doubt; see the notes after the results.", "structure": {"cell": {"a": 7.218, "b": 7.24, "c": 7.526, "alpha": 65.18, "beta": 65.12, "gamma": 68}, "sites": [["K", "2i", 0.4127, 0.4124, 0.3379], ["Ba", "1a", 0, 0, 0], ["Pu", "1b", 0, 0, 0.5], ["Pu", "1c", 0, 0.5, 0], ["Pu", "1d", 0.5, 0, 0], ["O", "2i", 0.1164, 0.7354, 0.7386], ["O", "2i", 0.1332, 0.1454, 0.5302], ["O", "2i", 0.135, 0.5513, 0.1261], ["O", "2i", 0.2643, 0.2725, 0.8974], ["O", "2i", 0.2704, 0.8824, 0.2486], ["O", "2i", 0.4532, 0.8746, 0.8623]], "relaxed_in": "r²SCAN", "starting_structure": "a calculated one from the Alexandria database"}, "values": {"band_gap_eV": 2.75, "gap_type": "indirect", "valence_top_at": "zone-boundary point k = (0.5, 0, 0)", "conduction_bottom_at": "zone-boundary point k = (0.5, 0.5, 0.5)", "least_direct_gap_eV": 2.78, "least_direct_gap_at": "zone-boundary point k = (0.5, 0, 0)", "band_gap_with_spin_orbit_eV": null}, "ground_state": {"method": "r²SCAN", "program": "dft", "energy_above_hull_meV_per_atom": 51, "band_gap_eV": 1.08, "band_gap_with_spin_orbit_eV": 0.79, "magnetic_order": "ferrimagnetic"}, "notes_on_the_results": {"notes": ["Both edges belong to the majority spin.", "HSE06 with spin–orbit coupling isn't set up here for magnets. The change that the coupling makes in r²SCAN would leave a gap of 2.46 eV, but what it does to this partly filled shell there needn't hold in HSE06.", "The remaining notes are on the crystal's structure and ground state.", "The crystal's relaxation began in space group R-3m with 18 atoms in the primitive cell, and didn't keep that symmetry.", "The ground state's moments on plutonium are the spins alone, without the orbital moments that spin–orbit coupling brings. The real moments on plutonium, and their order, may be quite different, or they may vanish.", "Against the structure on which the magnetic orders were first compared, the lowest one's relaxation strains the crystal by up to 3.6% and shifts atoms by up to 0.34 Å."]}, "run_times": {"this_property": ["HSE06 single point with band energies, 2 runs (18 atoms, 3×3×3 k-mesh, bands at 8 k-points, spin-polarised): 7.2 to 9.4 min each on 16 vCPUs (AMD EPYC).", "PBEsol+U single point, 2 runs (18 atoms, 12 k-points, spin-polarised): 36 to 55 s each on 4 vCPUs (Intel Xeon).", "PBEsol+U search for the lowest filling of the orbitals (18 atoms, 12 k-points, spin-polarised, light settings): 1.7 min on 4 vCPUs (Intel Xeon).", "Together these used 4.6 vCPU-hours."]}}